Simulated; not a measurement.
{"material": "Na(110) on TaN-ended TaN(10−11) (tungsten carbide structure)", "family": "metal films on conducting carbides and nitrides", "design": {"metal": "Na(110)", "substrate": "theta-TaN(10-11):TaN"}, "interface": "Na(110) on TaN-ended TaN(10−11) (tungsten carbide structure)", "metal_structure": "bcc", "model": "A clean film on a clean face, at 0 K. It is strained to a common cell with at least six of its atoms to a layer, and never to a smaller one or a multiple of that, even where the two lattices match, so it usually meets the face at many different sites. The work of adhesion is the work to part them, or twice the metal's surface energy if that is less. The contact angle follows from it by the Young–Dupré equation.", "method": "r²SCAN+rVV10 with PAW at 450 eV, in the DFT code. The learned potential PET-MAD searched for the face's reconstruction and the film's placing, and DFT relaxed the lowest that it found, with the ceramic's lower half held and the film's outer layers rigid. There is no dipole correction. Each material's crystal and surface energy, and an insulator's band edges, were calculated once beforehand, and aren't among this design's timed runs.", "check_against_measurements": {"summary": "The work of adhesion was compared with published wetting, mostly read at second hand (Samsonov 1980, Xiao 1996, Nicholas 1998, Frage 2002, and others). Nearly all is of liquid drops, whose works were divided by 0.78, the median ratio of the liquids' measured tensions to the calculated surface energies. Only six pairs on these crystals were scored, too few for a verdict. Changes between Ag, Cu, Co and Ni on TiN were 0.89 J/m² off, against 1.68 for predicting none. The one change of substrate was 2.7 J/m² off, against a single doubtful angle for Co on ZrN, so the least change is supported only for a change of metal. On TiN and TiC, Ag, Cu, Co and Sn came out 0.5 to 1.2 J/m² too high. Pairs that reacted in the laboratory or were disputed were left out, though some are allowed here, such as Co on TiC. The angle was not scored, and the height is unchecked. Those six are all on the rock salt structure. Two that were found later, Cu on Mo₂C and Ag on Ti₂SnC, were missed by 0.1 and 0.2 J/m². The second was calculated to wet fully, so its value is just twice silver's surface energy. The other structures are unchecked, as are films of Sb, Bi and compounds.", "properties": {"work of adhesion": {"bar": "missed, with an error in a change of 1.30 J/m² where at most 0.45 was allowed, on 4 independent changes where 8 were needed", "least_change_taken_as_resolved": "1.5 J/m²"}}}, "warnings": ["This face's ending names its highest atoms, or an ionic crystal's highest cation, which needn't make up its whole outer plane."], "caution": "Some of these results are doubtful; see the notes after them.", "work_of_adhesion_J_per_m2": 0.53, "work_to_part_J_per_m2": 1.12, "work_to_part_before_sides_relax_J_per_m2": 1.35, "work_to_part_by_PET_MAD_J_per_m2": 0.94, "given_back_as_sides_relax_J_per_m2": {"film": 0.2, "ceramic": 0.03}, "contact_angle_degrees": 0, "metal_surface_energy_J_per_m2": 0.26, "ceramic_surface_energy_mean_of_both_faces_J_per_m2": 3.71, "first_layer_above_highest_ceramic_atom_angstrom": 2.2, "first_layer_to_nearest_ceramic_atom": {"Na–N": {"least_angstrom": 2.42, "mean_angstrom": 2.64, "film_atoms": 7, "film_atoms_near_the_least": 6, "near_means_within_angstrom": 0.35}, "Na–Ta": {"least_angstrom": 3.03, "mean_angstrom": 3.12, "film_atoms": 7, "film_atoms_near_the_least": 7, "near_means_within_angstrom": 0.35}}, "in_the_top_angstrom_of_a_cell_of_the_bare_face": "1 N and 1 Ta", "area_angstrom2": 90.0, "film_principal_strains": [0.0421, -0.0156], "angle_as_laid_between_film_shortest_in_plane_bond_and_face_shortest_repeat_degrees": 36.8, "k_mesh": [5, 2, 1], "crystals": ["TaN is indexed in P-6m2, with a = 2.930 Å, c = 2.880 Å, as DFT relaxed it. It started from the Crystallography Open Database's entry 1538016, which PET-MAD relaxed first."], "structure_relaxed_by_PET_MAD": {"cell_angstrom": [[-2.089, 5.474, 0.0], [-13.299, -8.212, 0.0], [0.0, 0.0, 30.056]], "elements": ["N", "N", "N", "N", "N", "N", "N", "N", "Ta", "Ta", "Ta", "Ta", "Ta", "Ta", "Ta", "Ta", "N", "N", "N", "N", "N", "N", "N", "N", "Ta", "Ta", "Ta", "Ta", "Ta", "Ta", "Ta", "Ta", "N", "N", "N", "N", "N", "N", "N", "N", "Ta", "Ta", "Ta", "Ta", "Ta", "Ta", "Ta", "Ta", "N", "N", "N", "N", "N", "N", "N", "N", "Ta", "Ta", "Ta", "Ta", "Ta", "Ta", "Ta", "Ta", "N", "N", "N", "N", "N", "N", "N", "N", "Ta", "Ta", "Ta", "Ta", "Ta", "Ta", "Ta", "Ta", "Na", "Na", "Na", "Na", "Na", "Na", "Na", "Na", "Na", "Na", "Na", "Na", "Na", "Na", "Na", "Na", "Na", "Na", "Na", "Na", "Na", "Na", "Na", "Na", "Na", "Na", "Na", "Na"], "positions_angstrom": [[-7.217, 0.384, 13.321], [-3.155, 0.37, 13.348], [-10.258, -2.362, 13.316], [-6.167, -2.351, 13.289], [-4.196, 3.103, 13.345], [-13.34, -5.09, 13.33], [-9.223, -5.073, 13.313], [-14.386, -2.353, 13.334], [-5.136, 1.18, 13.084], [-0.956, 1.206, 13.106], [-8.107, -1.53, 13.11], [-4.034, -1.536, 13.073], [-2.0, 3.942, 13.107], [-11.189, -4.269, 13.09], [-7.068, -4.259, 13.11], [-12.167, -1.506, 13.122], [-6.117, 2.367, 11.479], [-2.008, 2.371, 11.51], [-9.165, -0.361, 11.504], [-5.075, -0.363, 11.479], [-0.959, -0.364, 11.511], [-12.23, -3.099, 11.505], [-8.121, -3.099, 11.501], [-11.185, -5.836, 11.505], [-7.119, 0.42, 11.172], [-3.013, 0.422, 11.206], [-10.167, -2.315, 11.189], [-6.073, -2.316, 11.173], [-4.055, 3.155, 11.205], [-13.239, -5.051, 11.198], [-9.124, -5.047, 11.188], [-14.277, -2.312, 11.207], [-8.123, 1.603, 9.581], [-4.008, 1.606, 9.594], [-11.18, -1.131, 9.588], [-7.079, -1.133, 9.581], [-2.963, -1.13, 9.594], [-14.246, -3.868, 9.594], [-10.135, -3.868, 9.586], [-13.201, -6.607, 9.594], [-6.057, 2.392, 9.279], [-1.948, 2.392, 9.279], [-9.12, -0.345, 9.279], [-5.012, -0.345, 9.279], [-0.904, -0.345, 9.279], [-12.184, -3.082, 9.279], [-8.076, -3.082, 9.279], [-11.139, -5.819, 9.279], [-6.006, 0.843, 7.664], [-1.898, 0.843, 7.664], [-9.07, -1.894, 7.664], [-4.961, -1.894, 7.664], [-2.942, 3.58, 7.664], [-12.133, -4.631, 7.664], [-8.025, -4.631, 7.664], [-13.178, -1.894, 7.664], [-8.071, 1.623, 7.373], [-3.962, 1.623, 7.373], [-11.134, -1.114, 7.373], [-7.026, -1.114, 7.373], [-2.918, -1.114, 7.373], [-14.198, -3.852, 7.373], [-10.09, -3.852, 7.373], [-13.153, -6.589, 7.373], [-7.985, 0.087, 5.837], [-3.877, 0.087, 5.837], [-11.049, -2.65, 5.837], [-6.94, -2.65, 5.837], [-4.921, 2.825, 5.837], [-14.112, -5.387, 5.837], [-10.004, -5.387, 5.837], [-15.157, -2.65, 5.837], [-5.986, 0.85, 5.5], [-1.878, 0.85, 5.5], [-9.05, -1.887, 5.5], [-4.941, -1.887, 5.5], [-2.922, 3.588, 5.5], [-12.113, -4.624, 5.5], [-8.005, -4.624, 5.5], [-13.158, -1.887, 5.5], [-8.704, -0.197, 16.065], [-11.5, 1.884, 15.384], [-13.42, -3.55, 15.396], [-14.468, -0.803, 15.39], [-17.454, -3.51, 15.386], [-18.63, -0.822, 15.344], [-7.832, 3.238, 15.622], [-6.418, 0.654, 18.608], [-9.803, 2.506, 18.732], [-11.134, -1.14, 18.43], [-13.906, 0.94, 18.717], [-14.968, -2.609, 18.685], [-17.797, -0.553, 18.689], [-18.897, -4.108, 18.678], [-8.719, -0.226, 21.579], [-11.813, 1.729, 21.579], [-12.818, -1.79, 21.579], [-15.911, 0.165, 21.579], [-16.916, -3.354, 21.579], [-20.01, -1.399, 21.579], [-7.715, 3.293, 21.579], [-6.67, 0.556, 24.556], [-9.764, 2.511, 24.556], [-10.768, -1.008, 24.556], [-13.862, 0.947, 24.556], [-14.867, -2.572, 24.556], [-17.96, -0.617, 24.556], [-18.965, -4.137, 24.556]]}, "structure_relaxed_by_DFT": {"cell_angstrom": [[-2.089, 5.474, 0.0], [-13.299, -8.212, 0.0], [0.0, 0.0, 30.056]], "elements": ["N", "N", "N", "N", "N", "N", "N", "N", "Ta", "Ta", "Ta", "Ta", "Ta", "Ta", "Ta", "Ta", "N", "N", "N", "N", "N", "N", "N", "N", "Ta", "Ta", "Ta", "Ta", "Ta", "Ta", "Ta", "Ta", "N", "N", "N", "N", "N", "N", "N", "N", "Ta", "Ta", "Ta", "Ta", "Ta", "Ta", "Ta", "Ta", "N", "N", "N", "N", "N", "N", "N", "N", "Ta", "Ta", "Ta", "Ta", "Ta", "Ta", "Ta", "Ta", "N", "N", "N", "N", "N", "N", "N", "N", "Ta", "Ta", "Ta", "Ta", "Ta", "Ta", "Ta", "Ta", "Na", "Na", "Na", "Na", "Na", "Na", "Na", "Na", "Na", "Na", "Na", "Na", "Na", "Na", "Na", "Na", "Na", "Na", "Na", "Na", "Na", "Na", "Na", "Na", "Na", "Na", "Na", "Na"], "positions_angstrom": [[-7.26, 0.365, 13.319], [-3.187, 0.359, 13.358], [-10.292, -2.38, 13.313], [-6.191, -2.363, 13.286], [-4.226, 3.085, 13.357], [-13.368, -5.102, 13.341], [-9.26, -5.083, 13.313], [-14.407, -2.362, 13.349], [-5.122, 1.182, 13.085], [-0.948, 1.206, 13.084], [-8.097, -1.528, 13.084], [-4.026, -1.537, 13.065], [-1.993, 3.944, 13.084], [-11.169, -4.262, 13.065], [-7.057, -4.256, 13.084], [-12.169, -1.508, 13.11], [-6.108, 2.369, 11.498], [-1.998, 2.374, 11.516], [-9.166, -0.362, 11.507], [-5.066, -0.362, 11.498], [-0.952, -0.363, 11.517], [-12.224, -3.093, 11.511], [-8.118, -3.098, 11.503], [-11.176, -5.838, 11.511], [-7.122, 0.418, 11.177], [-3.014, 0.422, 11.204], [-10.171, -2.315, 11.185], [-6.073, -2.318, 11.174], [-4.056, 3.152, 11.204], [-13.24, -5.053, 11.198], [-9.127, -5.051, 11.185], [-14.278, -2.314, 11.206], [-8.115, 1.605, 9.584], [-4.005, 1.607, 9.597], [-11.177, -1.13, 9.589], [-7.071, -1.129, 9.584], [-2.961, -1.13, 9.597], [-14.241, -3.866, 9.596], [-10.133, -3.867, 9.589], [-13.196, -6.606, 9.596], [-6.057, 2.392, 9.279], [-1.948, 2.392, 9.279], [-9.12, -0.345, 9.279], [-5.012, -0.345, 9.279], [-0.904, -0.345, 9.279], [-12.184, -3.082, 9.279], [-8.076, -3.082, 9.279], [-11.139, -5.819, 9.279], [-6.006, 0.843, 7.664], [-1.898, 0.843, 7.664], [-9.07, -1.894, 7.664], [-4.961, -1.894, 7.664], [-2.942, 3.58, 7.664], [-12.133, -4.631, 7.664], [-8.025, -4.631, 7.664], [-13.178, -1.894, 7.664], [-8.071, 1.623, 7.373], [-3.962, 1.623, 7.373], [-11.134, -1.114, 7.373], [-7.026, -1.114, 7.373], [-2.918, -1.114, 7.373], [-14.198, -3.852, 7.373], [-10.09, -3.852, 7.373], [-13.153, -6.589, 7.373], [-7.985, 0.087, 5.837], [-3.877, 0.087, 5.837], [-11.049, -2.65, 5.837], [-6.94, -2.65, 5.837], [-4.921, 2.825, 5.837], [-14.112, -5.387, 5.837], [-10.004, -5.387, 5.837], [-15.157, -2.65, 5.837], [-5.986, 0.85, 5.5], [-1.878, 0.85, 5.5], [-9.05, -1.887, 5.5], [-4.941, -1.887, 5.5], [-2.922, 3.588, 5.5], [-12.113, -4.624, 5.5], [-8.005, -4.624, 5.5], [-13.158, -1.887, 5.5], [-8.617, -0.161, 16.108], [-11.52, 1.869, 15.455], [-13.444, -3.57, 15.421], [-14.497, -0.824, 15.422], [-17.509, -3.543, 15.43], [-18.69, -0.858, 15.407], [-7.844, 3.262, 15.658], [-6.321, 0.697, 18.47], [-9.78, 2.518, 18.663], [-11.102, -1.127, 18.367], [-13.931, 0.928, 18.634], [-14.981, -2.613, 18.592], [-17.813, -0.559, 18.651], [-18.869, -4.095, 18.631], [-8.716, -0.224, 21.546], [-11.81, 1.731, 21.546], [-12.814, -1.788, 21.546], [-15.908, 0.167, 21.546], [-16.912, -3.352, 21.546], [-20.006, -1.397, 21.546], [-7.711, 3.295, 21.546], [-6.667, 0.558, 24.522], [-9.76, 2.513, 24.522], [-10.765, -1.006, 24.522], [-13.859, 0.949, 24.522], [-14.863, -2.57, 24.522], [-17.957, -0.615, 24.522], [-18.962, -4.134, 24.522]]}, "work_of_adhesion_is_capped": "The calculated work to part is larger than the metal's own work of cohesion, so the work of adhesion is the latter. The work to part is the interface's, and a margin of under about 0.1 J/m² doesn't settle which would break first.", "notes_on_the_results": {"warnings": ["The first layer's atoms have moved sideways against one another by 1.1 Å in rms, so that layer has turned or rearranged under the rest of the film, and the results are for that structure. In PET-MAD this placing takes 0.94 J/m² to part, against a median of 0.90 for all 16."]}, "run_times": ["search of a film's placings with PET-MAD (108 atoms): 121 s on 16 vCPUs (AMD EPYC).", "r²SCAN+rVV10 relaxation of a slab, 6 runs (28 to 108 atoms): 32 to 379 s each on 16 vCPUs (AMD EPYC, Intel Xeon)."]}